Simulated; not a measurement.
{"formula": "HgSe", "space_group": "P3_221", "property": "point defect", "of": {"defect": "Ag on Hg's site"}, "method": {"name": "r²SCAN+rVV10 supercell at one k-point, searched from several starting structures in PBEsol, corrected for its size, and set against HSE06's band edges", "program": "VASP 6.6.1, with our DFT code for the band edges and the permittivity, and pydefect 0.10.1 for the correction", "known_error": "Twenty-four acceptors' levels were 0.26 eV from measured ones on average, and mostly too deep; formation energies were 0.5 eV off for Schottky and Frenkel pairs, nearly all in halides, and a like calculation of neutral oxygen vacancies was 0.8 eV off."}, "notes": ["Charges from +1 to −3 were calculated, in a supercell of 54 atoms whose images lie 12.3 Å apart. There, at one mean-value k-point, away from Γ, VASP relaxed 19 defect structures with PBEsol, and then, with r²SCAN+rVV10, the best at each charge that the defect held. A relaxation stops, often at its first step in the second functional, once it is predicted to gain under 4 meV more in the first or 8 meV in the second, and that gain is counted. One that runs out of steps may have up to 50 meV left. The size correction (after Kumagai and Oba) uses a static permittivity of 20 to 29 by axis.", "Where Ag has a partly filled d or f shell, its levels are less sure, since r²SCAN misplaces such a shell.", "Each charge's spin was chosen at a k-point that splits degenerate levels, and in PBEsol unless another came close there, so a higher one may be the true one. Only the nearest neighbours are listed, so longer bonds may be left out.", "The remaining notes are on the crystal's structure and ground state.", "Without spin–orbit coupling, a narrow gap in r²SCAN+rVV10 of a compound of Sb, Te, Hg or Tl can be too wide as well as too narrow."], "structure": {"cell": {"a": 4.299, "c": 9.793}, "sites": [["Hg", "3a", 0.3041, 0, "2/3"], ["Se", "3b", 0.4857, 0, "1/6"]], "relaxed_in": "r²SCAN+rVV10", "starting_structure": "a calculated one from the Materials Project"}, "values": {"host_band_gap_eV": 1.42, "stable_charges": [1, -1], "further_charges_may_be_stable": true, "transition_levels": [{"charges": "+1/-1", "above_valence_band_eV": 0.24, "below_conduction_band_eV": 1.18}], "formation_energy_with_fermi_level_at_valence_band_top_eV": {"+1": 0.51, "0": 0.81, "-1": 0.99}, "formation_energy_with_fermi_level_in_mid_gap_eV": 0.28, "growth_for_these_energies": {"favours_the_defect": "most", "chemical_potentials_from_elements_at_0_K_eV": {"Ag": -0.16, "Hg": -0.46}, "in_equilibrium_with": ["solid AgSe₂ (structure by analogy)", "solid Ag₂Se from the Materials Project"]}}, "ground_state": {"method": "r²SCAN+rVV10", "program": "our DFT code", "energy_above_hull_meV_per_atom": 0, "magnetic_order": "none"}, "notes_on_the_results": {"notes": ["Aligned by the mean electrostatic potential, HSE06's valence-band top lies 0.24 eV below r²SCAN+rVV10's, and its conduction-band bottom 0.16 eV above r²SCAN+rVV10's, whose gap is 1.02 eV with the supercell's settings. These values leave out spin–orbit coupling, which narrows the ground state's gap by 0.02 eV. Unless it is said below, a deep level stays put while those edges move, so its depth changes by that edge's shift.", "The level (+1/−1) takes more than one electron at once, but there the charge 0 lies 0.06 eV higher, so near that a negative U isn't shown.", "At a charge of −1, it has 4 Se at 2.56 to 2.84 Å, where Hg had 2 Se at 2.52 Å, and lies 0.4 Å off the site. At a charge of +1, it has 5 Se at 2.56 to 3.10 Å, where Hg had 3 Se at 2.52 to 3.12 Å, and lies 0.7 Å off the site, and one Hg atom has moved 1.0 Å away from the defect's site, and two Se have formed a bond of 2.40 Å.", "At a charge of +1 the defect can capture an electron from the conduction-band bottom, which frees 1.12 eV. Its luminescence isn't settled, since with the atoms held the charge of 0 didn't stay on the defect, so these numbers are only for information. The atoms then move, by 25.0 amu^½ Å in mass-weighted distance, and give 1.44 eV to phonons, which is more than that, so it gives off no light. Of that relaxation, 0.05 eV is the correction for the cell's size, mostly for the ions' polarisation beyond it. The motion and its forces are only those within the cell. By the forces that set off that motion, the phonons' mean energy is 2 meV, and so the Huang–Rhys factor is 823. The two states' parabolas cross 0.02 eV up, which is the classical barrier to capture without light. Any error in HSE06's gap passes into these energies. This capture is at the level (+1/0), 0.30 eV above the valence-band top and 1.12 eV below the conduction-band bottom. That isn't among the levels above, since the state at a charge of 0 misses being stable by 0.06 eV where it comes nearest. In that state, with one unpaired electron and 53% of the atoms' spin on one Ag and three Se, it has 4 Se at 2.55 to 2.81 Å, where Hg had 2 Se at 2.52 Å, and lies 0.3 Å off the site.", "With the Fermi level less than 0.43 eV below the conduction-band bottom its energy is below zero, so it would form until it had pushed the Fermi level back."]}, "run_times": {"this_property": ["Our DFT code, r²SCAN single point, 2 runs (6 atoms): 6 s (81 k-points) and 8 s (243 k-points) on 4 vCPUs.", "Our DFT code, r²SCAN single point with band energies, 5 runs (6 atoms): from 3 s (81 k-points, bands at 19 k-points) to 16 s (81 k-points, bands at 69 k-points) on 4 vCPUs, summing to 39 s.", "Our DFT code, HSE06 single point with band energies (6 atoms, 144 k-points, bands at 2 k-points): 47 s on 16 vCPUs (AMD EPYC).", "Our DFT code, r²SCAN DFPT Γ-point phonons, permittivity and Born charges with their ground state (6 atoms, 196 k-points, further k-points of its own for the field's response): 79 s on 4 vCPUs (AMD EPYC 9R45).", "pydefect, finite-size charge corrections, 18 runs: 2 to 3 s each on 4 vCPUs, summing to 40 s.", "Its runs, timed or not, include those on the perfect crystal, and any on an element, but not those behind its hull of competing phases."]}}